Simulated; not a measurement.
{"formula": "Rb5Ce2F12", "space_group": "C2/m", "property": "band gap", "method": {"name": "HSE06, without phonons or spin–orbit coupling", "program": "dft", "known_error": "We have no test on such magnets, and in our tests on 44 magnetic insulators of 3d metals HSE06 missed the measured gap by 0.7 eV on average."}, "notes": ["Coordinates of k are in the reciprocal axes of the conventional cell.", "The remaining notes are on the crystal's structure and ground state.", "r²SCAN+U can choose the wrong magnetic order, or give one to a crystal that really has none."], "caution": "The crystal's structure or ground state is in some doubt; see the notes after the results.", "structure": {"cell": {"a": 13.808, "b": 8.233, "c": 6.838, "beta": 98.36}, "sites": [["Rb", "2a", 0, 0, 0], ["Rb", "4i", 0.2418, 0, 0.489], ["Rb", "4i", 0.3618, 0, 0.9848], ["Ce", "4h", 0, 0.2516, 0.5], ["F", "4i", 0.067, 0, 0.6432], ["F", "4i", 0.4694, 0, 0.67], ["F", "8j", 0.1023, 0.2052, 0.2739], ["F", "8j", 0.1418, 0.3001, 0.7011]], "relaxed_in": "r²SCAN+U (U = 1 eV on Ce)", "starting_structure": "a calculated one from the Alexandria database"}, "values": {"band_gap_eV": 0.24, "gap_type": "direct", "valence_top_at": "zone-boundary point k = (0.5, 0.5, 0)", "conduction_bottom_at": "zone-boundary point k = (0.5, 0.5, 0)", "least_direct_gap_eV": 0.24, "sizes_of_the_largest_moments_within_atomic_spheres_μB": {"Ce": 0.48}}, "ground_state": {"method": "r²SCAN+U", "program": "dft", "energy_above_hull_meV_per_atom": 25, "band_gap_eV": 0.0, "magnetic_order": "ferromagnetic", "kind_of_order_is_decided_in_this_method": false}, "notes_on_the_results": {"notes": ["Both edges belong to the majority spin.", "The remaining notes are on the crystal's structure and ground state.", "The magnetic order is undecided, since the lowest states are too close to rank with confidence.", "The crystal comes out as a metal with its U, which suits insulators: a U favours moments, and an order of charges or orbitals that would open a gap can be missed."]}, "run_times": {"this_property": ["HSE06 single point with band energies, 3 runs (19 atoms, 48 k-points, spin-polarised): from 6.0 min (bands at 3 k-points) to 12 min (bands at 7 k-points) on 32 vCPUs, summing to 28 min.", "PBEsol+U single point, 2 runs (19 atoms, 9 k-points, spin-polarised): 19 to 27 s each on 4 vCPUs (Intel Xeon).", "PBEsol+U search for the lowest filling of the orbitals (19 atoms, 9 k-points, spin-polarised, light settings): 2.7 min on 4 vCPUs (Intel Xeon).", "Together these used 15 vCPU-hours."]}}